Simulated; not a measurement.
{"formula": "SrSe3", "space_group": "P-42_1m", "property": "Raman spectrum", "method": {"name": "harmonic modes at Γ, from force constants by displacements in r²SCAN+rVV10, and Born charges and Raman tensors by perturbation theory in r²SCAN, with Placzek's formula for a powder's areas at 532 nm and 300 K, off resonance", "program": "The DFT code, with our own scripts for the modes, their symmetries and their areas", "known_error": "In our tests on 40 insulators, half of 110 measured Raman lines were met within 1.4%, and nine in ten within 7%; the line of largest area was the one that is measured strongest in 8 of 10 crystals (whose spectra we took from memory), and no efficiency was set against a measured one."}, "notes": ["Strongest means of largest area. Widths aren't calculated, and a narrow line may stand taller.", "Only a few kinds of bond are examined in naming a mode's motion, so it may also stretch others.", "Polar modes are given at their transverse frequencies, with only the Raman area that is scattered within about 15 cm⁻¹ of those. Their longitudinal and oblique waves scatter at other frequencies, and are left out of the lines, the total and the shares.", "Stability away from Γ wasn't calculated.", "The remaining notes are on the crystal's structure and ground state.", "The gap in r²SCAN+rVV10 is typically 20 to 30% too narrow, by our tests."], "caution": "Some of these results are doubtful; see the notes after them.", "values": {"lines_allowed_by_symmetry": 14, "strongest_line_cm-1": 229, "strongest_line_percent_of_area": 43, "strongest_line_efficiency_1e-9_per_cm_per_sr": 18000, "total_efficiency_1e-9_per_cm_per_sr": 41000, "lines": [{"frequency_cm-1": 56, "symmetry": "A1", "area_percent_of_strongest": 30, "kinetic_energy_and_motion": "Se 100%; shifts Se₃ groups"}, {"frequency_cm-1": 68, "symmetry": "E", "area_percent_of_strongest": "<1", "kinetic_energy_and_motion": "Se 57%, Sr 43%"}, {"frequency_cm-1": 81, "symmetry": "B1", "area_percent_of_strongest": "<1", "kinetic_energy_and_motion": "Sr 89%"}, {"frequency_cm-1": 87, "symmetry": "E", "area_percent_of_strongest": "<1", "kinetic_energy_and_motion": "Sr 66%, Se 34%"}, {"frequency_cm-1": 95, "symmetry": "B2", "area_percent_of_strongest": "<1", "kinetic_energy_and_motion": "Sr 66%, Se 34%"}, {"frequency_cm-1": 95, "symmetry": "E", "area_percent_of_strongest": 2, "kinetic_energy_and_motion": "Se 64%, Sr 36%; turns Se₃ groups"}, {"frequency_cm-1": 106, "symmetry": "B1", "area_percent_of_strongest": 2, "kinetic_energy_and_motion": "Se 89%; turns Se₃ groups"}, {"frequency_cm-1": 114, "symmetry": "A1", "area_percent_of_strongest": 46, "kinetic_energy_and_motion": "Se 100%; bends Se₃ groups"}, {"frequency_cm-1": 115, "symmetry": "E", "area_percent_of_strongest": 2, "kinetic_energy_and_motion": "Se 88%"}, {"frequency_cm-1": 132, "symmetry": "B2", "area_percent_of_strongest": "<1", "kinetic_energy_and_motion": "Se 94%; bends Se₃ groups"}, {"frequency_cm-1": 137, "symmetry": "E", "area_percent_of_strongest": 2, "kinetic_energy_and_motion": "Se 85%, Sr 15%; turns Se₃ groups"}, {"frequency_cm-1": 229, "symmetry": "A1", "area_percent_of_strongest": 100, "kinetic_energy_and_motion": "Se 100%; stretches Se–Se symmetrically"}, {"frequency_cm-1": 232, "symmetry": "B2", "area_percent_of_strongest": 35, "kinetic_energy_and_motion": "Se 100%; stretches Se–Se symmetrically"}, {"frequency_cm-1": 251, "symmetry": "E", "area_percent_of_strongest": 10, "kinetic_energy_and_motion": "Se 99%; stretches Se–Se antisymmetrically"}], "optical_modes_by_where_symmetry_allows_them": {"Raman": "3A1 + 2B1", "Raman and infrared": "3B2 + 6E", "neither Raman nor infrared": "A2"}, "mean_electronic_permittivity": 8.02}, "structure": {"cell": {"a": 7.146, "c": 4.016}, "sites": [["Sr", "2a", 0, 0, 0], ["Se", "2c", 0, 0.5, 0.1587], ["Se", "4e", 0.1972, 0.6972, 0.4877]], "relaxed_in": "r²SCAN+rVV10", "starting_structure": "a calculated one from the Alexandria database"}, "ground_state": {"method": "r²SCAN+rVV10", "program": "dft", "energy_above_hull_meV_per_atom": 32, "magnetic_order": "none"}, "notes_on_the_results": {"notes": ["In the vibration at 229 cm⁻¹, with the largest move of an atom taken as 0.1 Å, the first-order changes of length include +0.14 Å for Se–Se (2.39 Å long) and −0.04 to +0.02 Å for Sr–Se (3.24 to 3.63 Å long, and changing most at 3.30).", "For the three strongest lines, the sites with at least 15% of the kinetic energy are: Se2 (59%) and Se1 (41%) in the A1 line at 229 cm⁻¹; Se2 (82%) and Se1 (18%) in the A1 line at 114 cm⁻¹; Se2 (69%) and Se1 (30%) in the B2 line at 232 cm⁻¹. An element's sites are numbered in the structure's order.", "With a least direct gap of only 1.43 eV in r²SCAN+rVV10, the Raman strengths are rough, and in our test a gap of 1.2 eV gave ZnO the wrong strongest line. They grow fast as a gap narrows, so any error in the gap shows in them, and a laser of 2.33 eV that is near the real gap, or above it, gives other strengths, by resonance.", "The remaining notes are on the crystal's structure and ground state.", "Learned potentials relaxed some other structures of this formula and put them higher, and DFT didn't calculate them, so one may still be lower."]}, "run_times": {"this_property": ["r²SCAN+rVV10 finite-difference Γ-point phonons with their ground state (8 atoms, 108 k-points): 1.7 min on 16 vCPUs (Intel Xeon).", "r²SCAN DFPT permittivity and Born charges with their ground state (8 atoms, 108 k-points, further k-points of its own for the field's response): 39 s on 16 vCPUs (Intel Xeon).", "r²SCAN DFPT Raman tensors and χ⁽²⁾ with their ground state (8 atoms, 96 k-points, 360-point k-mesh for the density and further k-points of its own for the field's response): 82 s on 16 vCPUs (AMD EPYC).", "Together these used 59 vCPU-minutes."]}}